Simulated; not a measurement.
{"formula": "MoNi14Ga", "space_group": "P4/mmm", "property": "plasma frequency and Fermi velocity", "method": {"name": "r²SCAN", "program": "The DFT code and BoltzTraP2 26.3.1", "known_error": "In our tests on 28 metals, its plasma frequencies missed the measured ones by 13% in the median and were mostly too high, most of all in the magnets Fe and FeSn, at 1.7 and 2.6 times the measured."}, "notes": ["BoltzTraP2 interpolated the bands from 1869 irreducible k-points. The sums over the Fermi surface are at 300 K, without spin–orbit coupling. The plasma frequency is Drude's, unscreened. All electrons are taken to have one mean free path λ, which isn't calculated. Correlations that make electrons heavier are left out.", "These are the figures of the magnetic order that is given, and can change much with that order.", "The remaining notes are on the crystal's structure and ground state.", "r²SCAN can give a metal moments that are too large, or that the real one lacks, and can choose the wrong order."], "caution": "The crystal's structure or ground state is in some doubt; see the notes after the results.", "values": {"plasma_frequency_eV": 2.88, "rms_fermi_velocity_1e5_m_per_s": 1.85, "resistivity_times_mean_free_path_1e-16_ohm_m2": 14.4, "lowest_plasma_frequency_eV": 2.26, "highest_plasma_frequency_eV": 3.15, "resistivity_times_mean_free_path_along_best_axis_1e-16_ohm_m2": 12.9, "resistivity_times_mean_free_path_along_worst_axis_1e-16_ohm_m2": 19.0, "spin_polarisation_of_current_percent": 30}, "structure": {"cell": {"a": 4.991, "c": 7.019}, "sites": [["Mo", "1a", 0, 0, 0], ["Ni", "1b", 0, 0, 0.5], ["Ni", "1d", 0.5, 0.5, 0.5], ["Ni", "2e", 0, 0.5, 0.5], ["Ni", "2f", 0, 0.5, 0], ["Ni", "8r", 0.2503, 0.2503, 0.2552], ["Ga", "1c", 0.5, 0.5, 0]], "relaxed_in": "r²SCAN", "starting_structure": "a calculated one from the Alexandria database"}, "ground_state": {"method": "r²SCAN", "program": "dft", "energy_above_hull_meV_per_atom": 39, "magnetic_order": "ferromagnetic", "kind_of_order_is_decided_in_this_method": false}, "notes_on_the_results": {"notes": ["The plasma frequency is 3.15 eV in the ab plane and 2.26 along c, with a root mean square of 2.88.", "The resistivity times λ is 12.9 × 10⁻¹⁶ Ω m² in the ab plane and 19.0 along c, with a harmonic mean of 14.4.", "The mean plasma frequency is 2.33 eV for the majority spin and 1.70 eV for the minority spin, which add in squares. In these sums the two spins have 0.15 and 0.86 states per eV and atom, with root-mean-square velocities of 3.83 and 1.18 × 10⁵ m/s. With one relaxation time, the current's spin polarisation is 30%, in favour of the majority spin.", "The remaining notes are on the crystal's structure and ground state.", "The magnetic order is undecided, since the lowest states are too close to rank with confidence."]}, "run_times": {"this_property": ["r²SCAN single point with band energies, 22 runs (16 atoms, 1,176 k-points, spin-polarised): from 44 s (bands at 140 k-points) to 3.1 min (bands at 267 k-points) on 16 vCPUs, summing to 43 min.", "BoltzTraP2, band interpolation and Boltzmann transport, 5 runs (16 atoms): from 4 s (26 bands, 54 irreducible k-points) to 31 s (26 bands, 1,869 irreducible k-points) on 4 vCPUs (AMD EPYC), summing to 54 s.", "Together these used 12 vCPU-hours."]}}